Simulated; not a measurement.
{"formula": "Mo2SeS3", "space_group": "P-6m2", "property": "point defect", "of": {"defect": "Se vacancy"}, "method": {"name": "r²SCAN+rVV10 supercell at one k-point, searched from several starting structures in PBEsol, corrected for its size, and set against HSE06's band edges", "program": "VASP 6.6.1, with our DFT code for the band edges and the permittivity, and pydefect 0.10.1 for the correction", "known_error": "Seven anion vacancies' levels were 0.6 eV from measured ones on average; formation energies were 0.5 eV off for Schottky and Frenkel pairs, nearly all in halides, and a like calculation of neutral oxygen vacancies was 0.8 eV off."}, "caution": "Some of these results are doubtful; see the notes after them.", "structure": {"cell": {"a": 3.204, "c": 25.206}, "sites": [["Mo", "1a", 0, 0, 0], ["Mo", "1b", 0, 0, 0.5], ["Mo", "2h", "1/3", "2/3", 0.2456], ["Se", "2h", "1/3", "2/3", 0.4328], ["S", "2g", 0, 0, 0.1843], ["S", "2g", 0, 0, 0.307], ["S", "2h", "1/3", "2/3", 0.0613]], "relaxed_in": "r²SCAN+rVV10", "starting_structure": "a calculated one from the Alexandria database"}, "values": {"host_band_gap_eV": 1.23, "stable_charges": null, "transition_levels": [{"charges": "0/-1", "above_valence_band_eV": null, "below_conduction_band_eV": null}, {"charges": "-1/-2", "above_valence_band_eV": null, "below_conduction_band_eV": null}], "formation_energy_with_fermi_level_at_valence_band_top_eV": {"0": 1.38, "-1": null, "-2": 3.55}, "formation_energy_with_fermi_level_in_mid_gap_eV": null, "growth_for_these_energies": {"favours_the_defect": "most", "chemical_potentials_from_elements_at_0_K_eV": {"Se": -1.13}, "in_equilibrium_with": ["the phases into which the crystal would decompose, in its place", "elemental Mo", "solid MoS₂ from the Materials Project"]}, "opposite_growth": {"chemical_potentials_from_elements_at_0_K_eV": {"Se": 0.0}, "in_equilibrium_with": ["the phases into which the crystal would decompose, in its place", "elemental Se"], "adds_to_formation_energy_eV": 1.13}, "unpaired_electrons": {"0": 0, "-1": 1, "-2": 0}}, "ground_state": {"method": "r²SCAN+rVV10", "program": "our DFT code", "energy_above_hull_meV_per_atom": 9, "magnetic_order": "none"}, "notes_on_the_results": {"notes": ["Charges from +2 to −2 were calculated, in a supercell of 108 atoms whose images lie 9.6 Å apart. There, at one mean-value k-point, away from Γ, VASP relaxed nine defect structures with PBEsol, and then, with r²SCAN+rVV10, the best at each charge that the defect held. A relaxation stops, often at its first step in the second functional, once it is predicted to gain under 4 meV more in the first or 8 meV in the second, and that gain is counted. One that runs out of steps may have up to 50 meV left. The size correction (after Kumagai and Oba) uses a static permittivity taken as 6.1 to 15.4 by axis. In our DFT code's perturbation theory with r²SCAN a polar vibration is too near zero in frequency to fix the permittivity, and that vibration is taken as real and very soft.", "Aligned by the mean electrostatic potential, HSE06's valence-band top lies 0.26 eV below r²SCAN+rVV10's, and its conduction-band bottom 0.08 eV above r²SCAN+rVV10's, whose gap is 0.88 eV with the supercell's settings. Unless it is said below, a deep level stays put while those edges move, so its depth changes by that edge's shift.", "At a charge of −2 the electron has a wide orbital made of the band's own states, so that electron's energy is counted from the conduction-band bottom, and moves with it from r²SCAN to HSE06.", "At a charge of 0, its 3 nearest Mo (at first 2.51 Å away) move about 0.05 Å inwards. At a charge of −2, its 3 nearest Mo (at first 2.51 Å away) move by under 0.05 Å on average.", "These energies put the crystal 9 meV per atom above its competing phases of other formulas, which is within the functional's error, so it is taken as level with them, which narrows the chemical potentials' range or fixes them.", "The following capture's numbers are only for information, and aren't settled, since the energy of one of its two charges isn't. At a charge of −2 the defect can capture a hole from the valence-band top, which frees 0.97 eV. The atoms then move, by 1.1 amu^½ Å in mass-weighted distance, and give 0.01 eV to phonons, so the emission peaks at 0.96 eV. They relax too little within the cell for the phonons' energy to be told from noise, but by a classical estimate the band is 0.05 eV wide at half its height at 300 K. As it came, that energy is 27 meV, for a Huang–Rhys factor of 0.4, which is only for information. The two states' parabolas cross 23.1 eV up, which is the classical barrier to capture without light. Any error in HSE06's gap passes into these energies. This capture is at the level (−1/−2), 0.97 eV above the valence-band top and 0.26 eV below the conduction-band bottom. That isn't among the levels above, since the state at a charge of −1 misses being stable by 0.11 eV where it comes nearest. In that state, with one unpaired electron and 45% of the atoms' spin on two Mo, its 3 nearest Mo (at first 2.51 Å away) move about 0.05 Å inwards.", "The charge −1 may be stable, since it gives way only to a state with a further electron in a wide orbital, which so small a cell favours. So its energy and levels aren't settled. That charge may be the lowest in mid-gap, so the energy there isn't settled.", "These numbers aren't settled, and are only for information. The charges that came out stable are 0 and −2. With the Fermi level at the valence-band top, the formation energy came out at 2.58 eV at a charge of −1. Counted from the valence-band top, the runs put the level (0/−2) at 1.08 eV. In mid-gap the formation energy came out at 1.38 eV.", "The remaining notes are on the crystal's structure and ground state.", "The crystal's relaxation began in space group P3m1 with 12 atoms in the primitive cell, and ended within 0.03 Å of the higher symmetry of space group P-6m2.", "At its size, the gap in r²SCAN+rVV10 is typically 20 to 40% too narrow, by our tests, and can be under half the real one."]}, "run_times": {"this_property": ["Our DFT code, r²SCAN single point, 2 runs (12 atoms): 6 s (49 k-points) and 17 s (288 k-points) on 4 vCPUs (AMD EPYC).", "Our DFT code, r²SCAN single point with band energies (12 atoms, 200 k-points, bands at 91 k-points): 9 s on 16 vCPUs (AMD EPYC).", "Our DFT code, r²SCAN single point with band energies, 2 runs (12 atoms): 15 s (200 k-points, bands at 13 k-points) and 17 s (162 k-points, bands at 4 k-points) on 4 vCPUs (AMD EPYC).", "Our DFT code, HSE06 single point with band energies (12 atoms, 162 k-points, bands at 2 k-points): 2.5 min on 16 vCPUs (AMD EPYC).", "Our DFT code, HSE06 single point (12 atoms, 162 k-points): 1.8 min on 16 vCPUs (AMD EPYC).", "Our DFT code, r²SCAN DFPT Γ-point phonons, permittivity and Born charges with their ground state (12 atoms, 200 k-points, further k-points of its own for the field's response): 71 s on 16 vCPUs (AMD EPYC).", "pydefect, finite-size charge corrections, 11 runs: 2 to 6 s each on 4 vCPUs (AMD EPYC), summing to 45 s.", "Its runs, timed or not, include those on the perfect crystal, and any on an element, but not those behind its hull of competing phases."]}}